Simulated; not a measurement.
{"formula": "LaSb3S6", "space_group": "P2_1/m", "property": "band gap", "method": {"name": "HSE06, without phonons or spin–orbit coupling, but for the values that name the coupling", "program": "dft", "known_error": "In our tests on 150 semiconductors to which it gave 1 to 4 eV, HSE06 missed the measured gap by 0.3 eV on average, and was up to about 1 eV too narrow in ionic ones."}, "notes": ["HSE06's band edges were sought on its k-mesh, at points where the ground state's bands lie at or near their edges, and where its own levels pointed to a narrower gap. So a place that symmetry doesn't fix is usually taken from those bands, and is only rough.", "The change that spin–orbit coupling makes to the gap is from HSE06 made self-consistent with it.", "Coordinates of k are in the reciprocal axes of the conventional cell."], "values": {"band_gap_eV": 1.56, "gap_type": "indirect", "valence_top_at": "near k = (0.22, 0, 0.28)", "conduction_bottom_at": "zone-boundary point k = (0.5, 0, 0)", "least_direct_gap_eV": 1.61, "least_direct_gap_at": "near k = (0.33, 0, 0.11)", "band_gap_with_spin_orbit_eV": 1.52, "least_direct_gap_with_spin_orbit_eV": 1.57}, "structure": {"cell": {"a": 11.449, "b": 3.902, "c": 11.624, "beta": 100.1}, "sites": [["La", "2e", 0.1858, 0.25, 0.0255], ["Sb", "2e", 0.336, 0.25, 0.4172], ["Sb", "2e", 0.5838, 0.25, 0.1634], ["Sb", "2e", 0.9718, 0.25, 0.6979], ["S", "2e", 0.122, 0.25, 0.4484], ["S", "2e", 0.272, 0.25, 0.7894], ["S", "2e", 0.62, 0.25, 0.4417], ["S", "2e", 0.6176, 0.25, 0.96], ["S", "2e", 0.7873, 0.25, 0.7774], ["S", "2e", 0.9604, 0.25, 0.121]], "relaxed_in": "r²SCAN+rVV10", "starting_structure": "a calculated one from the Open Quantum Materials Database"}, "ground_state": {"method": "r²SCAN+rVV10", "program": "dft", "energy_above_hull_meV_per_atom": 4, "band_gap_eV": 1.11, "band_gap_with_spin_orbit_eV": 1.08, "magnetic_order": "none"}, "notes_on_the_results": {"notes": ["At their nearest, the two edges' k-points lie 0.20 Å⁻¹ apart."]}, "run_times": {"this_property": ["HSE06 single point with band energies (20 atoms, 36 k-points, bands at 5 k-points): 26 s on 32 vCPUs (Intel Xeon).", "HSE06 single point with band energies (20 atoms, 15 k-points, bands at 3 k-points): 21 s on 16 vCPUs (AMD EPYC).", "HSE06+SOC single point with band energies (20 atoms, 15 k-points, bands at 3 k-points): 3.7 min on 8 vCPUs (AMD EPYC).", "Together these used 49 vCPU-minutes."]}}